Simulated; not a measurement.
{"material": "amorphous Ge₃₅Te₃₅Se₃₀", "family": "infrared chalcogenide glasses", "design": {"base": "Ge", "second": "Te", "second_percent": 35, "third": "Se", "third_percent": 30, "fourth": null, "fourth_percent": 0}, "nominal_atomic_percent": {"Ge": 35.0, "Se": 30.0, "Te": 35.0}, "method": "One cell of this glass, which learned potentials quenched from the melt and DFT then relaxed. One cell's values scatter about the glass's. The melts were cooled under a load, which was chosen to bring six trial glasses near their measured densities. So fast a quench leaves more disorder than a real glass has, and the composition may really crystallise or unmix. VASP then calculated the cells in r²SCAN+rVV10 at one k-point, without spin. A learned potential proposes how the ions follow a strain or a field, and directions in which it slides are pinned. That can leave one cell's modulus a fifth too high. The moduli are Voigt's averages, an upper bound. Neighbours are counted within 0.4 Å of the sum of their covalent radii but not across four-membered rings, and their means are over the atoms. The mean bond length averages each kind of bond's median. The formation energy is from the elements' crystals and molecules, with no correction. The electrons' responses are plain r²SCAN's. The spectrum is of independent electrons on a finer mesh, with the empty bands raised by HSE06's shift. Tauc's line is fitted where α is 100,000 to 400,000 per cm. The index is at 1550 nm, from that spectrum alone. The index leaves out the defects' absorption, below the Tauc gap or under 0.25 eV in r²SCAN. A nearly gapless cell's index can be a fifth from the others'.", "check_against_measurements": {"summary": "Against measurements on chalcogenide films and glasses, this method's mean error, and its root-mean-square error in a change, were: density 3% low and 4% (32 cases, and 1 with no value); Young's modulus 14% low and 20% (32 cases); index 7% high and 11% (18 cases); dielectric constant κ 4% high and 24% (8 cases, and 2 with no value); Tauc gap 22% low and 29% (27 cases). Over amorphous materials of all sorts, they were 1% high and 2% for 50 bond lengths, and 1% high and 13% for 53 coordination numbers. Between like materials the Tauc gap did no better than predicting no change. There were too few cases to judge dielectric constant κ. No formation energy or thermal conductivity was compared.", "properties": {"density": {"bar": "met", "least_change_taken_as_resolved": "10%"}, "Young's modulus": {"bar": "missed, with an error in a change of 20%, against a bar of 13% and 44% for predicting no change", "least_change_taken_as_resolved": "22%"}, "refractive index": {"bar": "missed, with an error in a change of 11%, against a bar of 3.5% and 22% for predicting no change", "least_change_taken_as_resolved": "13%"}, "mean bond length": {"bar": "missed, with an error in a change of 2.7% among films, against a bar of 2% and 22% for predicting no change", "least_change_taken_as_resolved": "4%"}, "mean coordination number": {"bar": "missed, with an error in a change of 13% (15% among films), against a bar of 10% and 69% for predicting no change", "least_change_taken_as_resolved": "17%"}}, "failed": {"Tauc gap, between like materials": "an error in a change of 29%, against a bar of 9% and 24% for predicting no change"}}, "atoms_in_the_cell": {"Ge": 35, "Se": 30, "Te": 35}, "density_g_per_cm3": 4.984, "youngs_modulus_gpa": 23.284, "mean_coordination": 2.74, "mean_bond_length_angstrom": 2.541, "formation_energy_ev_per_atom": -0.063, "bulk_modulus_gpa": 17.947, "shear_modulus_gpa": 9.069, "failures": [], "structure_from_the_learned_potential": {"cubic_cell_side_angstrom": 14.578, "positions_angstrom": {"Ge": [[11.114, 5.145, 10.898], [6.498, 10.011, 11.872], [3.084, 0.349, 14.193], [12.934, 6.764, 4.995], [8.326, 12.959, 7.94], [7.007, 12.723, 5.851], [7.657, 11.23, 2.873], [12.392, 11.725, 6.685], [1.157, 13.717, 8.199], [11.412, 11.403, 8.999], [0.774, 9.737, 7.891], [12.774, 10.463, 0.774], [14.437, 4.923, 12.913], [7.351, 4.069, 10.457], [14.539, 0.484, 3.24], [8.323, 4.904, 14.142], [5.664, 12.463, 0.043], [14.264, 13.448, 0.017], [2.069, 3.1, 11.226], [2.69, 2.068, 5.581], [13.469, 13.929, 6.19], [8.441, 9.098, 0.128], [3.843, 4.575, 8.419], [7.101, 1.031, 13.439], [14.348, 7.009, 1.487], [2.349, 7.363, 10.264], [9.556, 9.612, 6.076], [10.07, 8.889, 11.688], [1.679, 6.909, 3.065], [2.638, 3.011, 2.507], [9.526, 2.033, 1.87], [3.966, 10.542, 9.312], [11.137, 5.029, 7.183], [9.992, 4.557, 3.772], [4.521, 13.055, 8.896]], "Se": [[11.746, 7.338, 7.022], [6.174, 9.702, 9.505], [14.11, 4.783, 0.695], [13.843, 9.91, 6.035], [2.885, 0.106, 9.516], [12.114, 4.365, 5.023], [4.152, 1.626, 3.611], [5.845, 10.555, 1.441], [10.534, 8.064, 13.868], [9.122, 10.71, 8.414], [11.068, 13.473, 10.153], [8.752, 10.868, 12.021], [1.476, 13.644, 13.013], [4.437, 6.682, 9.343], [12.072, 9.682, 10.528], [0.772, 2.932, 4.01], [12.422, 0.551, 4.489], [0.4, 7.571, 8.88], [10.751, 4.097, 1.569], [2.404, 9.167, 3.078], [7.83, 13.494, 14.318], [4.18, 13.77, 1.348], [2.807, 9.485, 11.218], [9.637, 10.481, 1.877], [10.661, 11.597, 5.096], [1.87, 2.283, 0.345], [14.254, 2.795, 11.98], [7.454, 2.672, 0.645], [4.862, 11.722, 12.529], [13.936, 0.692, 8.117]], "Te": [[12.186, 7.831, 2.7], [12.31, 3.706, 9.057], [6.051, 5.968, 4.891], [10.341, 0.03, 7.964], [10.434, 3.306, 12.678], [12.533, 12.188, 13.211], [9.141, 6.787, 10.319], [8.62, 1.617, 11.272], [7.65, 13.76, 3.557], [0.241, 11.68, 9.556], [2.323, 5.715, 12.414], [10.775, 0.031, 0.735], [5.578, 2.723, 8.916], [8.957, 6.993, 3.984], [7.196, 6.427, 7.355], [5.943, 4.667, 12.705], [1.39, 13.403, 5.571], [12.97, 6.711, 11.83], [8.741, 2.361, 4.374], [0.212, 8.792, 14.169], [1.4, 3.897, 8.775], [13.339, 1.271, 0.781], [14.559, 12.034, 2.134], [8.696, 4.116, 7.386], [6.859, 13.626, 10.004], [3.187, 9.783, 6.96], [3.627, 4.838, 5.838], [7.439, 7.032, 1.634], [2.825, 9.313, 0.579], [6.893, 10.145, 5.222], [4.729, 13.738, 6.37], [4.716, 1.246, 12.359], [3.596, 5.422, 2.102], [6.315, 7.701, 13.114], [0.907, 6.491, 5.522]]}}, "structure_relaxed_by_dft": {"cubic_cell_side_angstrom": 14.619, "positions_angstrom": {"Ge": [[11.031, 5.134, 10.957], [6.595, 10.195, 11.919], [3.125, 0.32, 14.18], [13.409, 7.611, 5.462], [8.318, 13.037, 7.941], [6.988, 12.908, 5.84], [7.711, 11.266, 2.954], [12.433, 11.654, 6.716], [1.229, 13.738, 8.233], [11.413, 11.384, 8.977], [0.953, 9.655, 8.113], [12.846, 10.492, 0.815], [14.357, 4.861, 13.017], [7.186, 4.066, 10.566], [0.035, 0.393, 3.199], [8.25, 6.082, 13.238], [5.706, 12.456, 0.076], [14.327, 13.439, 14.58], [1.871, 2.865, 11.278], [2.601, 2.131, 5.568], [13.604, 13.791, 6.132], [8.538, 9.622, 0.085], [3.706, 4.506, 8.421], [7.153, 0.997, 13.565], [14.331, 6.947, 1.678], [2.27, 7.196, 10.477], [9.47, 9.436, 6.15], [10.127, 9.057, 11.661], [1.756, 6.86, 3.096], [2.577, 2.966, 2.441], [9.44, 1.888, 2.008], [3.813, 10.769, 9.8], [11.152, 5.226, 7.167], [10.163, 4.465, 3.876], [4.622, 13.109, 8.717]], "Se": [[11.764, 7.534, 7.295], [6.024, 9.667, 9.686], [14.033, 4.752, 0.786], [14.163, 9.97, 6.107], [2.954, 0.164, 9.448], [12.177, 4.468, 5.168], [4.074, 1.606, 3.597], [5.805, 10.666, 1.644], [10.627, 8.495, 13.925], [9.112, 10.733, 8.37], [11.155, 13.516, 10.033], [8.849, 11.076, 11.828], [1.472, 13.713, 12.974], [4.339, 6.556, 9.473], [12.151, 9.742, 10.525], [0.706, 2.935, 3.935], [12.509, 0.278, 4.388], [0.42, 7.448, 8.923], [10.945, 3.762, 1.769], [2.588, 9.076, 2.879], [7.878, 13.444, 14.342], [4.19, 13.793, 1.319], [2.564, 9.203, 11.588], [9.714, 10.381, 2.113], [10.883, 11.177, 5.027], [1.804, 2.171, 0.302], [14.068, 2.747, 12.061], [7.487, 2.559, 0.699], [4.869, 11.759, 12.603], [14.015, 0.635, 7.983]], "Te": [[12.375, 8.062, 3.031], [12.077, 3.681, 9.058], [6.476, 6.165, 4.504], [10.415, 14.567, 7.815], [10.17, 3.63, 12.908], [12.548, 12.163, 13.266], [9.251, 6.974, 10.193], [8.641, 1.717, 11.36], [7.811, 13.778, 3.549], [0.285, 11.682, 9.631], [2.256, 5.425, 12.499], [10.763, 14.505, 0.876], [5.475, 2.694, 8.974], [9.049, 6.883, 3.602], [7.101, 6.6, 7.143], [6.071, 4.477, 12.986], [1.534, 13.26, 5.654], [12.901, 6.66, 11.897], [8.67, 2.456, 4.542], [0.096, 8.608, 14.277], [1.254, 3.839, 8.846], [13.295, 1.147, 0.837], [0.219, 11.983, 2.02], [8.674, 4.372, 7.46], [6.933, 13.791, 10.015], [3.349, 9.861, 7.288], [3.811, 4.727, 5.803], [7.211, 7.247, 0.927], [2.794, 9.034, 0.312], [6.84, 10.31, 5.273], [4.88, 14.225, 6.254], [4.799, 1.119, 12.354], [3.533, 5.346, 1.955], [5.997, 7.828, 12.947], [1.254, 6.404, 5.63]]}}, "run_times": ["melt and quench on a learned NEP in LAMMPS, and an anneal on PET-MAD-S 1.6, 6 runs (100 atoms): 1,183 to 1,286 s each on 4 vCPUs (AMD EPYC).", "r²SCAN+rVV10 relaxation in VASP, 6 runs (100 atoms): 531 to 2,215 s each on 16 vCPUs (AMD EPYC, Intel Xeon).", "r²SCAN response to a field in VASP, 4 runs (100 atoms): 1,477 to 8,936 s each on 16 vCPUs (AMD EPYC, Intel Xeon).", "r²SCAN+rVV10 elastic constants in VASP, with no result: 1,610 s on 16 vCPUs (Intel Xeon).", "HSE06 levels in VASP, 4 runs (100 atoms): 222 to 310 s each on 16 vCPUs (AMD EPYC, Intel Xeon).", "r²SCAN optical spectrum in VASP, 4 runs (100 atoms): 619 to 725 s each on 16 vCPUs (AMD EPYC, Intel Xeon).", "r²SCAN+rVV10 force constants in VASP, 3 runs (100 atoms): 318 to 828 s each on 16 vCPUs (AMD EPYC).", "r²SCAN+rVV10 elastic constants in VASP, 5 runs (100 atoms): 626 to 1,199 s each on 16 vCPUs (AMD EPYC, Intel Xeon)."]}